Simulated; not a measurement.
{"formula": "ZnIrNbO6", "space_group": "P4_2nm", "property": "band gap", "method": {"name": "HSE06, without phonons or spin–orbit coupling", "program": "The DFT code (and the DFT code for the ground state's spin–orbit coupling)", "known_error": "In our one test on a magnet of a 4d or 5d metal HSE06's gap was about 2 eV wider than the measured one, and in 44 magnetic insulators of 3d metals it missed by 0.7 eV on average."}, "notes": ["Whether the gap is direct is judged in the zone of the magnetic cell, which is twice as large as the crystal's primitive cell and folds its bands.", "Spin–orbit coupling, which is left out, may change this gap.", "An atomic sphere holds only a third to three quarters of a 4d or 5d ion's spin.", "The remaining notes are on the crystal's structure and ground state.", "The magnetic orders were compared without spin–orbit coupling, which is strong on Ir, and can change which is lowest.", "r²SCAN can choose the wrong magnetic order, or give one to a crystal that really has none."], "caution": "Some of these results are doubtful; see the notes after them.", "structure": {"cell": {"a": 4.645, "c": 9.29}, "sites": [["Zn", "2a", 0, 0, 0], ["Ir", "2a", 0, 0, 0.3327], ["Nb", "2a", 0, 0, 0.6648], ["O", "4c", 0.1903, 0.1903, 0.4998], ["O", "4c", 0.1995, 0.1995, 0.1752], ["O", "4c", 0.2097, 0.2097, 0.8238]], "relaxed_in": "r²SCAN", "starting_structure": "a calculated one from the Alexandria database"}, "values": {"band_gap_eV": 1.4, "gap_type": "indirect", "least_direct_gap_eV": 1.49, "band_gap_with_spin_orbit_eV": null, "sizes_of_the_largest_moments_within_atomic_spheres_μB": {"Ir": 0.84, "O": 0.16}}, "ground_state": {"method": "r²SCAN", "program": "The DFT code, and the DFT code for spin–orbit coupling, in r²SCAN's locally collinear form", "energy_above_hull_meV_per_atom": 80, "band_gap_eV": 0.24, "band_gap_with_spin_orbit_eV": 0.29, "magnetic_order": "antiferromagnetic"}, "notes_on_the_results": {"notes": ["HSE06 can hold up moments and open a false gap in a compound of a 4d or 5d metal that is really a metal, as many ruthenates and molybdates are.", "HSE06 with spin–orbit coupling isn't set up here for magnets. The change that the coupling makes in r²SCAN would leave a gap of 1.44 eV, but what it does to this partly filled shell there needn't hold in HSE06.", "The remaining notes are on the crystal's structure and ground state.", "By the formula's charges, its Ir has four 5d electrons, and in an octahedron spin–orbit coupling usually leaves such an ion with no moment (J = 0). So the real crystal may well have no moments on Ir, and no order of them. In our tests K₂OsBr₆ and Ba₂YIrO₆ kept their moments even with the coupling, though both are really non-magnetic (Warzanowski et al., doi:10.1103/PhysRevB.108.125120, 2023; and Hammerath et al., arXiv:1707.06027, 2017).", "The two runs' gaps are 0.29 eV with the coupling and 0.26 eV without it. The gap with the coupling is given as it stands, so its difference from the ground state's own gap includes the change of PAW data.", "With spin–orbit coupling, Ir's spin density can point many ways within each atom, and r²SCAN has no unique form for that. The run with it takes the locally collinear form, which follows the spin's direction at each point. The gap and Ir's spin can depend strongly on that choice, and on the code. The projected form, which is the DFT code's default and takes only the spin along one axis, tends to give narrower gaps, and the multicollinear form wider ones. None is known to be the most accurate."]}, "run_times": {"this_property": ["HSE06 single point with band energies, 2 runs (36 atoms, 32 k-points, spin-polarised): 74 s (bands at 6 k-points) and 82 s (bands at 3 k-points) on 32 vCPUs (AMD EPYC)."]}}